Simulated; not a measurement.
{"formula": "Mg8Ir2In", "space_group": "Cm", "property": "optical response and colour of a metal", "method": {"name": "r²SCAN", "program": "dft", "known_error": "In our tests on 21 metals, its reflectance near 633 nm missed the measured one by 4 percentage points in the median, but by 19 to 28 in copper, TiN and AuAl₂, and in an earlier test by 38 in VN."}, "notes": ["The spectrum is that of independent particles, without local fields or spin–orbit coupling. The free electrons' damping isn't calculated, but taken as 0.1 eV. The transitions between bands are smeared by 0.1 eV, and their lifetimes, which would smooth peaks and dips, are left out.", "A reflectance is a flat surface's at normal incidence, and the colour is that of its mirror reflection in daylight. They and ε are means over polarisations. The film is free-standing and has that mean ε, and the sunlight is AM1.5G. The sphere is far smaller than the wavelength, and a value for a range is a mean over photon energy. The dip is the lowest clear local minimum from 390 to 750 nm, and its place is only rough.", "The lowest plasmon is taken as the first energy at which ε₁ rises through zero with an ε₂ under 2, or under 5 if that zero is sharp. The strongest peak of energy loss can lie far higher. Over 8 eV ε₁ often grazes zero, so the plasmon can be many eV wide, and another zero could have counted. Its energy hasn't been tested against measurement."], "structure": {"cell": {"a": 7.773, "b": 14.199, "c": 4.683, "beta": 124.63}, "sites": [["Mg", "2a", 0, 0, 0], ["Mg", "2a", 0.2619, 0, 0.7058], ["Mg", "4b", 0.1006, 0.3808, 0.6591], ["Mg", "4b", 0.3971, 0.2007, 0.973], ["Mg", "4b", 0.443, 0.3242, 0.5164], ["Ir", "4b", 0.1912, 0.1638, 0.2755], ["In", "2a", 0.7057, 0, 0.2495]], "relaxed_in": "r²SCAN", "starting_structure": "a calculated one from the Alexandria database"}, "values": {"unscreened_plasma_energy_of_free_electrons_eV": 4.12, "least_unscreened_plasma_energy_over_polarisations_eV": 3.78, "polarisation_of_plasmon_and_onset": "in the direction in which the crystal conducts best", "lowest_plasmon_eV": 12.56, "interband_onset_eV": null, "reflectance_percent": {"450 nm": 64, "550 nm": 60, "633 nm": 62, "650 nm": 63}, "permittivity_at_633_nm": {"ε1": -8.4, "ε2": 18}, "dip_in_reflectance": {"wavelength_nm": 560, "reflectance_percent": 60}, "interband_ε2": {"0.5 eV": 108, "0.75 eV": 62, "1 eV": 42, "1.25 eV": 30, "1.5 eV": 23, "2 eV": 18, "3 eV": 11, "5 eV": 4.8}, "plasmonic_quality_−ε1/ε2_at_633_nm": 0.47, "colour_CIELAB": {"L*": 82, "a*": 2, "b*": -3, "C*": 3}, "sunlight_absorbed_by_an_opaque_piece_percent": 31, "daylight_through_a_10_nm_film_percent": 24, "width_of_hyperbolic_range_eV": 0.0, "absorption_of_a_small_sphere_in_water_um2_per_um3": {"400 to 700 nm": 16, "700 to 1350 nm": 4.4}, "mean_interband_ε2_from_800_to_2500_nm": 48}, "ground_state": {"method": "r²SCAN", "program": "dft", "energy_above_hull_meV_per_atom": 84, "magnetic_order": "none"}, "notes_on_the_results": {"notes": ["The free electrons' plasma energy is 4.12 eV (4.5 at 3° from c, 4.1 nearly perpendicular to the bc plane and 3.8 along b). The plasmon is given for light polarised in the direction in which the crystal conducts best. With the transitions between bands, the lowest plasmon lies at 12.56 eV, where that polarisation's ε₁ rises through zero and ε₂, with the free electrons' part, is 0.60.", "For light polarised in the direction in which the crystal conducts best, the ε₂ of the transitions between bands is already over 1 at 0.3 eV, the lowest energy that is looked at, so no onset is given. A clear window, in which it stays under 1 just above the plasmon, is looked for only where the plasmon lies under 5 eV.", "At 633 nm, by axis, ε is −12 + 22i at 17° from c, −7.9 + 16i at 51° from a and −5.0 + 16i along b. Depending on the polarisation, the reflectance runs from 57 to 67%, a contrast of 10 points.", "The absorption of a small sphere of it in water has no strong, clear peak between 0.5 and 5 eV, but rises to 113 μm² per μm³ by 5 eV. The sphere's plasmon needs ε₁ near −3.5 and a small ε₂."]}, "run_times": {"this_property": ["r²SCAN single point with independent-particle optics (11 atoms, 270 k-points, 138 bands, k·p interpolation between the k-points): 87 s on 16 vCPUs (Intel Xeon)."]}}